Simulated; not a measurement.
{"formula": "B6O", "space_group": "Cmcm", "property": "band gap under pressure", "method": {"name": "r²SCAN, from cells of slightly less and more volume with the shape and atoms relaxed, at 0 K", "program": "dft", "known_error": "In our tests of r²SCAN on nine mostly stiff crystals without moments, the gap's dE/d ln V was on average 1.0 eV from the measured one and its dE/dP 7 meV per GPa, though a soft crystal's error per GPa can be many times that."}, "notes": ["The remaining notes are on the crystal's structure and ground state.", "The gap in r²SCAN is typically 20 to 30% too narrow, by our tests."], "values": {"gap_slope_with_pressure_meV_per_GPa": 11.0, "gap_slope_with_log_volume_eV": -2.56, "least_direct_gap_slope_with_log_volume_eV": -2.46, "hydrostatic_bulk_modulus_GPa": 234}, "measured": ["Measured on B6O (R-3m): bulk modulus 243 GPa (polycrystal, 99% dense, pulse-echo ultrasound).", "Measured on B6O (R-3m): bulk modulus 181 GPa.", "Measured on B6O (R-3m): bulk modulus 221 GPa (ceramic, 298 K, with <1% B2O3, extrapolated to zero porosity)."], "structure": {"cell": {"a": 5.372, "b": 8.749, "c": 8.704}, "sites": [["B", "8f", 0, 0.0494, 0.0834], ["B", "8f", 0, 0.2559, 0.0876], ["B", "8g", 0.1653, 0.3242, 0.25], ["B", "8g", 0.1658, 0.9875, 0.25], ["B", "16h", 0.2373, 0.3454, 0.6492], ["O", "8f", 0, 0.3403, 0.561]], "relaxed_in": "r²SCAN", "starting_structure": "a calculated one from the Open Quantum Materials Database"}, "ground_state": {"method": "r²SCAN", "program": "dft", "energy_above_hull_meV_per_atom": 0, "band_gap_eV": 2.08, "magnetic_order": "none"}, "notes_on_the_results": {"notes": ["With 2% less and more volume (steps of 0.02 in ln V), and the shape and atoms relaxed, the pressure changes by +4.83 and −4.51 GPa, which is a bulk modulus of 234 GPa. Each 1% of volume changes a by 0.29%, b by 0.41% and c by 0.30%.", "The r²SCAN gap changes by +52 meV when squeezed and by −51 meV when stretched, so dE/d ln V is −2.56 eV and dE/dP is 11.0 meV per GPa.", "The least direct gap changes by +49 meV when squeezed and by −49 meV when stretched, so its dE/d ln V is −2.46 eV and its dE/dP is 10.5 meV per GPa."]}, "run_times": {"this_property": ["r²SCAN relaxation in a fixed cell, 6 runs (28 atoms, 180 k-points): from 9 s (2 steps) to 11 s (4 steps) on 16 vCPUs (AMD EPYC), summing to 59 s.", "r²SCAN single point with band energies, 3 runs (28 atoms, 48 k-points, bands at 45 k-points): 6 to 7 s each on 16 vCPUs (AMD EPYC), summing to 19 s.", "Together these used 21 vCPU-minutes."]}}